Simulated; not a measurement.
{"formula": "CuAlSe2", "space_group": "R3m", "property": "dielectric response", "method": {"name": "r²SCAN perturbation theory, at 0 K", "program": "dft", "known_error": "In our tests against measurements, in r²SCAN, electronic permittivities were typically 5% off (81 crystals)."}, "notes": ["HSE06, or a U, can also open a gap in a crystal that is really a metal, and an insulator's response then doesn't apply to it.", "The remaining notes are on the crystal's structure and ground state.", "r²SCAN puts Cu's and Ag's filled d levels too high, so such a compound's gap is typically 0.6 to 1.1 eV too narrow, and can close."], "caution": "Some of these results are doubtful; see the notes after them.", "structure": {"cell": {"a": 3.974, "c": 19.153}, "sites": [["Cu", "3a", 0, 0, 0], ["Al", "3a", 0, 0, 0.4798], ["Se", "3a", 0, 0, 0.3599], ["Se", "3a", 0, 0, 0.8664]], "relaxed_in": "r²SCAN", "starting_structure": "a calculated one from the Alexandria database"}, "values": {"static_permittivity": null, "electronic_permittivity": null, "ionic_permittivity": null, "refractive_index": null, "principal_refractive_indices": null, "birefringence": null, "reflectance_below_the_gap": null, "electronic_polarisability_Å3_per_formula_unit": null, "static_permittivity_tensor": null, "electronic_permittivity_tensor": null, "born_charges_e": null, "infrared_active_frequencies_cm-1": null, "permittivity_that_each_adds": null, "other_optical_frequencies_cm-1": null, "highest_polar_longitudinal_frequency_cm-1": null}, "ground_state": {"method": "r²SCAN", "program": "dft", "energy_above_hull_meV_per_atom": 99, "magnetic_order": "none"}, "notes_on_the_results": {"notes": ["No permittivity is given. In r²SCAN the crystal has no gap, so it screens a steady field completely.", "The crystal has no gap in r²SCAN, and a separate run found one of 0.22 eV in HSE06.", "The remaining notes are on the crystal's structure and ground state.", "The crystal lies 99 meV per atom above another structure of this formula, a measured one (COD 1542202) in space group I-42d."]}}